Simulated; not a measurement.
{"formula": "Ca2Ru3CuGe4", "space_group": "P-4m2", "property": "orbital make-up of the electronic states", "method": {"name": "r²SCAN, with Löwdin's projections of the states", "program": "our DFT code", "known_error": "In our tests on 61 crystals, our DFT code and VASP agreed within 0.05 eV on a centre and 1 point on a share nine times in ten, but another choice of orbitals often changes a share by 10 to 60% of itself, and typically moves a centre by 0.1 eV, or by 0.3 for an early metal's d and 0.7 for a metal's p."}, "notes": ["Our DFT code projects the states on free atoms' orbitals, made orthogonal by Löwdin's method, and our own script averages over energy, so counts and shares are approximate.", "A shell's centre is the mean energy of the middle 80% of its filled states, over all its element's atoms, and its marks are the means around their 10% and 90% points. Its count includes its share of the bonds, so a formally empty shell has one too.", "Energies are from the Fermi level, and states are counted down to −12 eV, or −17 for Ge 4s and Ge 4p. A shell may have gaps between its marks, so its centre is a mean and needn't be a level. Weight in a distant band can pull a mark far out, and the centre too.", "Densities of states are of both spins, and are converged to about 5%, except beside narrow peaks and in dips. Those at the Fermi level are averaged over about 0.1 eV, so beside a steep edge they take in its tail.", "The rest of the states lies in shells that aren't named, such as most elements' outer s, or in no orbital, as between the atoms. Most metals' empty p shells aren't projected on, so their neighbours' counts and shares take in part of that weight.", "The empty d shell of Ca is projected on for the shares, and not for the counts.", "The d shell of Ca is wide enough to take in part of the neighbours' states, so its weight at the Fermi level can be too high."], "caution": "The crystal's structure or ground state is in some doubt; see the notes after the results.", "values": {"filled_shells": {"Ru 4d": {"electrons_per_atom": 7.6, "centre_eV": -2.21, "lower_mark_eV": -4.6, "upper_mark_eV": -0.5}, "Cu 3d": {"electrons_per_atom": 9.7, "centre_eV": -3.6, "lower_mark_eV": -4.5, "upper_mark_eV": -2.5}, "Ge 4s": {"electrons_per_atom": 1.4, "centre_eV": -9.12, "lower_mark_eV": -10.5, "upper_mark_eV": -4.5}, "Ge 4p": {"electrons_per_atom": 3.1, "centre_eV": -3.35, "lower_mark_eV": -5.7, "upper_mark_eV": -1.1}}, "states_at_the_fermi_level_per_eV_per_atom": 0.56, "mean_states_per_eV_per_atom_in_ranges_from_the_fermi_level": {"−1.5 to 0 eV": 0.69, "−0.3 to 0 eV": 0.66, "0 to 0.3 eV": 0.54, "0 to 1.5 eV": 0.41}, "shares_at_the_fermi_level_percent": {"Ru 4d": 57, "Ge 4p": 20, "Ca 3d": 9, "Cu 3d": 4, "Ge 4s": 3, "the rest": 7}, "states_at_the_fermi_level_per_eV_per_atom_of_its_element": {"Ca 3d": 0.26, "Ru 4d": 1.05, "Cu 3d": 0.2, "Ge 4s": 0.041, "Ge 4p": 0.29}}, "structure": {"cell": {"a": 4.159, "c": 10.34}, "sites": [["Ca", "2g", 0, 0.5, 0.2442], ["Ru", "1a", 0, 0, 0], ["Ru", "1b", 0.5, 0.5, 0], ["Ru", "1c", 0.5, 0.5, 0.5], ["Cu", "1d", 0, 0, 0.5], ["Ge", "2g", 0, 0.5, 0.6241], ["Ge", "2g", 0, 0.5, 0.8804]], "relaxed_in": "r²SCAN", "starting_structure": "a calculated one, made by putting other elements into a structure from the Materials Project or the Crystallography Open Database and relaxing it with the learned potential PET-OMat"}, "ground_state": {"method": "r²SCAN", "program": "our DFT code", "energy_above_hull_meV_per_atom": 40, "magnetic_order": "antiferromagnetic", "kind_of_order_is_decided_in_this_method": false}, "notes_on_the_results": {"notes": ["Within 1.5 eV of the Fermi level the density of states, per eV and atom and averaged over about 0.1 eV, is highest (0.93) at −0.35 eV. Within 1.5 eV of the Fermi level it is lowest (0.34) at +1.35 eV.", "The remaining notes are on the crystal's structure and ground state.", "The magnetic order is undecided, since the lowest states are too close to rank with confidence. Only some starts reach its moments, and DFT often gives such a metal moments that the real one lacks, so this one's may not be real."]}, "run_times": {"this_property": ["Our DFT code, r²SCAN single point with density of states, 6 runs (20 atoms, 12×12×12 k-mesh for the density of states, spin-polarised): from 6.7 min (7×7×7 k-mesh) to 10 min (10×10×10 k-mesh) on 16 vCPUs (AMD EPYC), summing to 47 min.", "Of these, the runs added for the analysis of the shells (methods run: r²SCAN) used 6.3 vCPU-hours.", "Of these, the runs added for the analysis of the Fermi level (methods run: r²SCAN) used 6.2 vCPU-hours.", "A calculation may also rest on runs that weren't added for it."]}}